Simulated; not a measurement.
{"formula": "Sr2AgSi", "space_group": "R3m", "property": "relaxed structure and formation energy", "method": {"name": "r²SCAN+rVV10", "program": "dft", "known_error": "On layered crystals in our tests, it missed measured formation enthalpies by 0.08 eV per atom and volumes by 1.9% on average. Its competing phases and elements may have used any of our builds. Put on one zero, their energies agreed within 0.13 meV per atom in nine of ten, but about one magnetic run in fifty ended in another state."}, "notes": ["A learned potential took the relaxation's first steps, and DFT finished it. No distortion of lower symmetry was looked for, except any that an order of spins or orbitals brings, so the crystal may be unstable against one.", "The hull is built from a list of measured and predicted phases of these elements, in the same method. Most of those were relaxed by a learned potential and then loosely by DFT, which in a few left the potential's cell as it was.", "In our tests the cohesive energies of 22 transition metals missed by 0.4 eV per atom on average, and a compound carries its elements' errors in proportion.", "The states at the Fermi level are averaged over about 0.1 eV.", "A label such as Sr1 counts that element's sites, in the structure's order.", "Our list of phases has no other structure of this formula, so none was compared."], "caution": "Some of these results are doubtful; see the notes after them.", "structure": {"cell": {"a": 4.473, "c": 23.773}, "sites": [["Sr", "3a", 0, 0, 0], ["Sr", "3a", 0, 0, 0.1693], ["Ag", "3a", 0, 0, 0.4177], ["Si", "3a", 0, 0, 0.7522]], "relaxed_in": "r²SCAN+rVV10", "before_relaxation": {"source": "a calculated one from the Alexandria database", "space_group": "R3m", "cell": {"a": 4.45, "c": 24.422}, "sites": [["Sr", "3a", 0, 0, 0], ["Sr", "3a", 0, 0, 0.1728], ["Ag", "3a", 0, 0, 0.4196], ["Si", "3a", 0, 0, 0.7537]]}}, "values": {"formation_energy_eV_per_atom": -0.328, "energy_above_hull_meV_per_atom": 92, "cohesive_energy_eV_per_atom": 3.3, "band_gap_eV": 0.0, "states_at_fermi_level_per_eV_per_atom": 0.41, "unenhanced_sommerfeld_coefficient_mJ_per_K2_per_mol_of_atoms": 0.97, "density_g_per_cm3": 3.76, "volume_Å3_per_atom": 34.33, "magnetic_order": "ferromagnetic", "kind_of_order_is_decided_in_this_method": false, "net_moment_μB_per_formula_unit": 0.7, "dimensions_of_bonding": 2, "is_polar": true, "nearest_neighbours_Å": {"Ag–Si": 2.58, "Sr–Si": 3.26, "Sr–Ag": 3.27}, "neighbours": {"Sr1": "3 Ag at 3.27 Å and 3 Si at 3.29 Å", "Sr2": "3 Si at 3.26 Å and 3 Ag at 3.28 Å", "Ag": "3 Si at 2.58 Å and 6 Sr (3 at 3.27 and 3 at 3.28 Å)", "Si": "3 Ag at 2.58 Å and 6 Sr (3 at 3.26 and 3 at 3.29 Å)"}, "lowest_mixture_of_other_formulas": [{"formula": "SrAg2", "space_group": "Imma", "share_of_atoms": 0.375, "formation_energy_eV_per_atom": -0.263, "structure_is_from": "the Materials Project"}, {"formula": "Sr2Si", "space_group": "Pnma", "share_of_atoms": 0.375, "formation_energy_eV_per_atom": -0.48, "structure_is_from": "the Materials Project"}, {"formula": "SrSi", "space_group": "Cmcm", "share_of_atoms": 0.25, "formation_energy_eV_per_atom": -0.568, "structure_is_from": "the Materials Project"}], "energy_above_that_mixture_meV_per_atom": 92}, "notes_on_the_results": {"notes": ["The strongest bonds, judged by their lengths, form layers, and the shortest contact between those is Sr–Sr at 4.68 Å.", "The formation energy is relative to fcc Sr (ferromagnetic in r²SCAN+rVV10, unlike the real metal; the moments lower that metal by about 8 meV per Sr atom), fcc Ag and diamond Si.", "The magnetic order is undecided, since no order with opposed spins was tried. DFT often gives a metal weak moments that the real one lacks, so this one's may not be real."]}, "run_times": {"relaxation_and_ground_state": ["The learned potential PET-MAD, first guess at the structure, which DFT may not use (4 atoms): 11 s on 4 vCPUs (AMD EPYC).", "r²SCAN+rVV10 single point, 4 runs (4 atoms): from 6 s (256 k-points, light settings) to 14 s (256 k-points, spin-polarised, light settings) on 4 vCPUs (Intel Xeon), summing to 45 s.", "r²SCAN+rVV10 relaxation, 3 runs (4 atoms): from 25 s (1,728 k-points, 5 steps) to 70 s (1,728 k-points, spin-polarised, 6 steps) on 16 vCPUs (Intel Xeon), summing to 2.2 min.", "r²SCAN+rVV10 relaxation (4 atoms, 338 k-points, 6 steps): 25 s on 4 vCPUs (Intel Xeon).", "r²SCAN+rVV10 single point with band energies (4 atoms, 1,728 k-points, bands at 180 k-points, spin-polarised): 39 s on 16 vCPUs (Intel Xeon).", "Together these used 51 vCPU-minutes."]}}